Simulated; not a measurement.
{"material": "amorphous SiO₂/largely crystalline HfO₂ with an oxide layer of 75% Ge and 25% B", "family": "dipole layers between amorphous silica and largely crystalline hafnia", "design": {"dopant": "Ge", "codopant": "B", "share": 25}, "added_cations_1e14_per_cm2": {"B": 1.81, "Ge": 5.44}, "method": "Learned potentials made this structure. NEP89 quenched the two films, and PET-MAD relaxed them, and then, with every mass set to 25 u, melted the middle of the stack at 5000 K, held it at 3200 K for 4.5 ps, cooled it to 1400 K in 9 ps and then to 100 K, and relaxed it. r²SCAN at 500 eV (PAW, Γ point, dipole correction) then relaxed it for up to 12 steps, towards 0.12 eV/Å. Atoms tagged 0 stayed where the potentials put them, and those tagged 2 moved as one body. The undoped stacks' and crystalline oxides' values were calculated beforehand in the DFT code, with the same PAW files. A threshold shift is the vacuum step of a blank, which is the same stack with a layer of HfO₂, less this stack's.", "check_against_measurements": "This method missed its check: for six elements, differences between mean shifts were 0.32 V off, where 0.25 was allowed and predicting no change gives 0.44. That supports a large change's direction, and not its size. The other quantities are unchecked. No measured shift was compared for B. No measured shift was compared for Ge.", "limits": "There is no silicon channel, gate metal or fixed charge, and the layer was put at the interface by hand. The potentials have no explicit long-range electrostatics. PET-MAD's energies favour large dipoles more than r²SCAN's do, so it probably exaggerates differences between layers. The slab's free faces can set its gap. The melt's height is fixed by an assumed volume for each oxide, which the added thickness mostly repeats.", "note": "This is one small glass. Its step scatters from glass to glass by 0.6 to 1.2 V, depending on the layer, so only the mean of many is a prediction. A state's shares are as the DFT code divides it among the atoms, and another division would give other shares.", "zero_of_the_shifts": "The blank only adds HfO₂ to HfO₂, which should shift nothing, yet its vacuum step lies 0.26 ± 0.05 V from that of the stack with no layer, for an unknown cause. So the zero of these shifts is unsure by about that much, and those from the blank were mostly more negative than the measured ones. This layer's mean shift is negative from the blank and positive from the stack with no layer, so the calculation doesn't show which way it moves a threshold.", "threshold_shift_of_all_cells_V": {"mean": -0.161, "standard_error": 0.087, "cells": 124, "mean_from_the_stack_with_no_layer": 0.099}, "r2SCAN": {"vacuum_step_hafnia_less_silica_eV": -1.68, "slab_gap_eV": 3.61, "highest_filled_state_shares": {"O": 0.96, "Si": 0.0, "Hf": 0.04, "Ge": 0.0, "B": 0.0}, "lowest_empty_state_shares": {"O": 0.47, "Si": 0.0, "Hf": 0.53, "Ge": 0.0, "B": 0.0}, "threshold_shift_V": 0.187, "largest_force_left_eV_per_angstrom": 0.089, "dopants": {"B": {"effective_coordination_number": 2.98, "oxygen_bond_angstrom": 1.372, "share_of_its_oxygens_on_Si": 0.5, "share_of_its_oxygens_on_Hf": 0.5}, "Ge": {"effective_coordination_number": 4.1, "oxygen_bond_angstrom": 1.763, "share_of_its_oxygens_on_Si": 0.24, "share_of_its_oxygens_on_Hf": 0.67}}, "Si_O_Si_bridges": 43, "oxygens_on_one_Si": 10, "O_O_bonds": 0}, "HSE06_on_that_structure": {"vacuum_step_hafnia_less_silica_eV": -1.828, "slab_gap_eV": 4.561}, "structure_from_the_learned_potentials": {"cell_angstrom": [10.5, 10.5, 29.0], "elements": "O Si Si O O Si Si O O Si O O Si O O O O O Si O O O O O O O O O Si O O Si O O O Si Si O O O Si O O O Si O O Si O O Si Si Si O Si O O O O Si O O Si Si Si O Si Si O O O O Hf Hf O Hf Hf O O O Hf Hf O O O O O O O O O O Hf O O O Hf Hf Hf O O O O O O Hf O Hf O O O O O O O O O Hf Hf Hf O O O Hf O O O Hf O O Hf Hf Hf O O Hf O O Hf O O Hf O Hf O Ge O O O O O O Ge O B O O B Ge O O O Ge Ge Ge O O", "tags": "10001011111010010011000010101010111011110000100001011100011010100010011012111211221212221212222112122111222112121122222121111112121121222211112211111111111111111111111", "positions_angstrom": [[10.176, 10.396, 10.147], [2.773, 7.508, 6.112], [5.548, 6.995, 6.916], [3.584, 1.217, 7.857], [2.922, 2.422, 10.313], [3.217, 6.475, 8.622], [9.67, 5.276, 10.627], [7.724, 0.218, 14.229], [3.66, 9.495, 12.905], [4.475, 0.055, 11.976], [7.798, 2.646, 9.153], [2.497, 7.604, 7.711], [2.886, 8.124, 13.246], [8.548, 8.969, 5.954], [0.393, 4.509, 6.69], [1.748, 8.027, 12.138], [6.854, 7.806, 7.428], [10.115, 5.268, 9.053], [3.915, 1.41, 9.475], [5.997, 10.14, 12.276], [9.142, 8.653, 8.524], [6.147, 5.694, 6.154], [2.276, 0.732, 5.724], [8.913, 0.657, 7.491], [9.635, 3.847, 11.351], [10.33, 0.14, 5.347], [2.114, 2.982, 12.762], [8.212, 4.478, 7.398], [8.785, 0.06, 11.011], [4.796, 1.503, 5.574], [8.228, 6.023, 10.864], [2.027, 4.667, 6.644], [2.858, 6.652, 10.187], [8.374, 9.364, 12.051], [5.341, 2.124, 9.81], [0.05, 9.358, 8.945], [6.31, 3.307, 9.354], [9.44, 0.847, 16.385], [4.025, 0.02, 10.372], [3.797, 6.732, 13.247], [6.69, 4.342, 6.855], [7.545, 0.778, 5.23], [4.416, 7.71, 5.96], [2.776, 3.269, 6.234], [7.187, 9.545, 13.195], [5.593, 3.934, 7.997], [2.401, 5.958, 5.676], [9.656, 5.201, 7.506], [9.346, 6.672, 6.895], [8.877, 1.428, 11.843], [8.824, 0.057, 5.959], [3.398, 2.858, 11.834], [1.443, 7.229, 10.795], [0.882, 8.206, 9.677], [1.202, 10.078, 6.052], [2.55, 5.073, 8.132], [4.798, 6.534, 8.276], [0.382, 6.119, 11.267], [4.133, 4.32, 11.879], [6.364, 1.635, 5.988], [7.803, 3.447, 13.262], [6.475, 1.238, 7.57], [9.143, 2.855, 12.556], [3.366, 1.736, 6.341], [7.773, 1.135, 8.553], [0.888, 9.844, 7.642], [4.818, 5.553, 12.677], [8.456, 7.984, 7.22], [6.737, 3.186, 5.742], [1.253, 1.516, 18.296], [7.657, 0.155, 9.819], [1.851, 8.677, 5.458], [4.505, 4.467, 19.503], [4.584, 2.241, 23.344], [8.688, 7.694, 18.911], [7.839, 9.509, 18.747], [9.814, 6.281, 18.435], [2.833, 1.092, 23.768], [9.551, 2.653, 18.941], [3.103, 2.968, 19.209], [2.831, 10.158, 22.24], [6.336, 10.156, 22.238], [3.569, 9.14, 17.583], [4.583, 3.494, 21.762], [8.57, 5.975, 14.35], [6.336, 8.784, 23.709], [9.834, 8.783, 23.72], [8.094, 8.746, 21.757], [2.972, 6.93, 16.774], [2.831, 6.345, 23.769], [6.337, 9.847, 20.073], [4.584, 0.769, 21.953], [9.831, 4.903, 22.244], [8.083, 6.021, 21.949], [6.334, 1.092, 23.767], [9.352, 4.061, 15.922], [4.714, 8.878, 19.248], [4.583, 7.491, 23.34], [2.215, 7.292, 20.294], [1.075, 8.745, 21.757], [8.086, 3.496, 21.76], [2.573, 5.158, 20.183], [4.059, 7.054, 19.513], [7.108, 0.628, 17.745], [1.082, 0.772, 21.951], [2.83, 4.904, 22.247], [4.582, 6.018, 21.954], [1.078, 3.367, 19.575], [6.331, 5.004, 20.198], [6.335, 3.533, 23.715], [8.291, 5.065, 18.099], [8.085, 0.772, 21.948], [0.941, 7.542, 18.972], [6.382, 6.161, 16.104], [1.082, 3.494, 21.764], [2.829, 8.784, 23.708], [6.333, 6.343, 23.767], [8.085, 2.239, 23.342], [6.333, 4.905, 22.244], [7.934, 3.837, 19.512], [4.584, 8.744, 21.757], [8.053, 8.899, 16.52], [2.72, 9.514, 20.033], [2.93, 2.956, 17.068], [5.408, 4.975, 14.088], [4.304, 4.596, 17.539], [10.024, 4.941, 20.089], [8.085, 7.491, 23.34], [0.818, 9.365, 17.0], [9.829, 3.531, 23.718], [4.277, 5.702, 15.836], [10.176, 2.524, 16.976], [1.08, 7.492, 23.341], [1.372, 2.381, 15.741], [9.83, 6.34, 23.769], [9.834, 10.153, 22.242], [9.833, 1.088, 23.769], [1.081, 6.02, 21.953], [1.061, 10.042, 18.788], [6.165, 2.942, 18.893], [4.265, 1.605, 12.432], [7.278, 4.467, 14.874], [2.833, 3.534, 23.72], [1.082, 2.238, 23.346], [0.973, 5.127, 14.278], [10.014, 5.507, 15.116], [10.49, 6.78, 16.32], [10.256, 2.702, 13.724], [6.804, 8.331, 14.217], [6.048, 6.232, 11.853], [1.036, 4.147, 17.777], [9.802, 10.108, 19.669], [0.704, 8.333, 15.64], [6.166, 8.385, 17.911], [3.682, 8.1, 16.726], [4.428, 1.685, 16.996], [2.142, 8.22, 14.685], [6.951, 5.582, 11.043], [6.507, 7.958, 16.038], [6.494, 4.47, 10.412], [10.029, 9.096, 14.599], [4.689, 8.007, 15.732], [8.813, 10.081, 15.413], [1.349, 3.38, 14.237], [6.109, 1.985, 17.373], [3.116, 4.107, 15.36], [6.755, 3.034, 16.138]]}, "structure_after_r2SCAN": {"cell_angstrom": [10.5, 10.5, 29.0], "elements": "O Si Si O O Si Si O O Si O O Si O O O O O Si O O O O O O O O O Si O O Si O O O Si Si O O O Si O O O Si O O Si O O Si Si Si O Si O O O O Si O O Si Si Si O Si Si O O O O Hf Hf O Hf Hf O O O Hf Hf O O O O O O O O O O Hf O O O Hf Hf Hf O O O O O O Hf O Hf O O O O O O O O O Hf Hf Hf O O O Hf O O O Hf O O Hf Hf Hf O O Hf O O Hf O O Hf O Hf O Ge O O O O O O Ge O B O O B Ge O O O Ge Ge Ge O O", "tags": "10001011111010010011000010101010111011110000100001011100011010100010011012111211221212221212222112122111222112121122222121111112121121222211112211111111111111111111111", "positions_angstrom": [[10.178, 10.446, 10.106], [2.773, 7.508, 6.112], [5.548, 6.995, 6.916], [3.584, 1.217, 7.857], [2.998, 2.555, 10.255], [3.217, 6.475, 8.622], [9.67, 5.34, 10.61], [7.788, 0.452, 14.137], [3.718, 9.63, 12.844], [4.534, 0.188, 11.936], [7.824, 2.648, 9.138], [2.497, 7.604, 7.711], [2.971, 8.26, 13.185], [8.548, 8.969, 5.954], [0.393, 4.509, 6.69], [1.808, 8.081, 12.119], [6.854, 7.806, 7.428], [10.115, 5.268, 9.053], [3.942, 1.473, 9.45], [6.06, 10.291, 12.224], [9.142, 8.653, 8.524], [6.147, 5.694, 6.154], [2.276, 0.732, 5.724], [8.913, 0.657, 7.491], [9.655, 3.912, 11.328], [10.33, 0.14, 5.347], [2.088, 2.96, 12.649], [8.212, 4.478, 7.398], [8.785, 0.115, 10.952], [4.796, 1.503, 5.574], [8.221, 6.078, 10.791], [2.027, 4.667, 6.644], [2.857, 6.65, 10.188], [8.437, 9.456, 12.034], [5.395, 2.121, 9.797], [0.05, 9.358, 8.945], [6.341, 3.32, 9.343], [9.575, 1.175, 16.242], [4.02, 0.103, 10.363], [3.898, 6.893, 13.242], [6.69, 4.342, 6.855], [7.545, 0.778, 5.23], [4.416, 7.71, 5.96], [2.776, 3.269, 6.234], [7.259, 9.732, 13.151], [5.593, 3.934, 7.997], [2.401, 5.958, 5.676], [9.656, 5.201, 7.506], [9.346, 6.672, 6.895], [8.752, 1.531, 11.705], [8.824, 0.057, 5.959], [3.43, 2.962, 11.795], [1.463, 7.263, 10.799], [0.903, 8.239, 9.685], [1.202, 10.078, 6.052], [2.55, 5.073, 8.132], [4.798, 6.534, 8.276], [0.363, 6.195, 11.269], [4.117, 4.435, 11.944], [6.364, 1.635, 5.988], [7.797, 3.629, 13.192], [6.475, 1.238, 7.57], [9.048, 2.92, 12.463], [3.366, 1.736, 6.341], [7.773, 1.135, 8.553], [0.888, 9.844, 7.642], [4.868, 5.68, 12.661], [8.456, 7.984, 7.22], [6.737, 3.186, 5.742], [1.415, 1.839, 18.138], [7.638, 0.128, 9.785], [1.851, 8.677, 5.458], [4.736, 4.684, 19.411], [4.813, 2.631, 23.193], [8.896, 8.001, 18.768], [8.063, 9.832, 18.64], [10.038, 6.609, 18.283], [3.062, 1.482, 23.617], [9.749, 2.981, 18.862], [3.275, 3.259, 19.093], [3.06, 10.548, 22.089], [6.565, 10.547, 22.088], [3.687, 9.543, 17.47], [4.812, 3.884, 21.611], [8.744, 6.208, 14.161], [6.565, 9.174, 23.558], [10.063, 9.173, 23.569], [8.324, 9.136, 21.606], [3.15, 7.284, 16.752], [3.06, 6.735, 23.618], [6.564, 10.228, 19.948], [4.813, 1.159, 21.802], [10.06, 5.293, 22.094], [8.312, 6.412, 21.798], [6.564, 1.482, 23.616], [9.572, 4.314, 15.75], [4.891, 9.326, 19.131], [4.812, 7.881, 23.19], [2.43, 7.653, 20.151], [1.304, 9.135, 21.606], [8.315, 3.886, 21.609], [2.824, 5.526, 20.037], [4.252, 7.525, 19.406], [7.285, 0.922, 17.611], [1.312, 1.163, 21.8], [3.059, 5.295, 22.096], [4.811, 6.409, 21.803], [1.284, 3.695, 19.444], [6.555, 5.36, 20.045], [6.564, 3.923, 23.564], [8.543, 5.363, 17.925], [8.314, 1.162, 21.797], [1.142, 7.918, 18.844], [6.576, 6.474, 16.032], [1.311, 3.884, 21.614], [3.058, 9.175, 23.557], [6.562, 6.734, 23.616], [8.314, 2.629, 23.191], [6.562, 5.296, 22.093], [8.14, 4.194, 19.376], [4.813, 9.134, 21.606], [8.247, 9.198, 16.422], [2.921, 9.939, 19.909], [3.109, 3.347, 16.892], [5.571, 5.208, 14.047], [4.527, 4.95, 17.494], [10.241, 5.317, 19.947], [8.314, 7.881, 23.189], [0.896, 9.67, 16.844], [10.058, 3.921, 23.567], [4.47, 6.067, 15.806], [10.338, 2.808, 16.898], [1.309, 7.882, 23.19], [1.512, 2.693, 15.594], [10.059, 6.73, 23.618], [10.063, 10.543, 22.091], [10.062, 1.478, 23.618], [1.31, 6.41, 21.802], [1.284, 10.352, 18.605], [6.369, 3.227, 18.818], [4.325, 1.736, 12.396], [7.438, 4.757, 14.793], [3.062, 3.924, 23.569], [1.311, 2.628, 23.196], [1.045, 5.181, 14.004], [10.195, 5.754, 14.926], [10.659, 7.032, 16.129], [10.166, 2.623, 13.61], [6.927, 8.536, 14.179], [6.03, 6.33, 11.725], [1.224, 4.474, 17.652], [10.025, 10.443, 19.504], [0.797, 8.63, 15.496], [6.335, 8.738, 17.812], [3.833, 8.462, 16.653], [4.62, 2.066, 16.854], [2.258, 8.411, 14.623], [6.945, 5.637, 10.97], [6.664, 8.272, 15.99], [6.512, 4.476, 10.41], [10.163, 9.426, 14.444], [4.848, 8.366, 15.674], [8.949, 10.393, 15.294], [1.172, 3.411, 14.004], [6.296, 2.289, 17.272], [3.347, 4.528, 15.333], [7.026, 3.362, 16.123]]}, "run_times": ["melt and quench of 2 cells with the learned potential PET-MAD, 64 runs (167 atoms): 2,628 to 5,734 s each on 4 vCPUs (AMD EPYC, Intel Xeon).", "r²SCAN relaxation, 127 runs (167 atoms): 89 to 947 s each on 16 vCPUs (AMD EPYC, Intel Xeon).", "HSE06 single point, 4 runs (167 atoms): 550 to 1,149 s each on 16 vCPUs (AMD EPYC, Intel Xeon)."]}